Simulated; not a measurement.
{"formula": "La3CuGe3", "space_group": "Imm2", "property": "plasma frequency and Fermi velocity", "method": {"name": "r²SCAN", "program": "The DFT code and BoltzTraP2 26.3.1", "known_error": "In our tests on 28 metals, its plasma frequencies missed the measured ones by 13% in the median and were mostly too high, most of all in the magnets Fe and FeSn, at 1.7 and 2.6 times the measured."}, "notes": ["BoltzTraP2 interpolated the bands from 726 irreducible k-points. The sums over the Fermi surface are at 300 K, without spin–orbit coupling. The plasma frequency is Drude's, unscreened. All electrons are taken to have one mean free path λ, which isn't calculated. Correlations that make electrons heavier are left out.", "These are the figures of the magnetic order that is given, and can change much with that order.", "The remaining notes are on the crystal's structure and ground state.", "r²SCAN can give a metal moments that are too large, or that the real one lacks, and can choose the wrong order."], "values": {"plasma_frequency_eV": 1.81, "rms_fermi_velocity_1e5_m_per_s": 2.54, "resistivity_times_mean_free_path_1e-16_ohm_m2": 43.2, "lowest_plasma_frequency_eV": 0.48, "highest_plasma_frequency_eV": 2.83, "resistivity_times_mean_free_path_along_best_axis_1e-16_ohm_m2": 19.3, "resistivity_times_mean_free_path_along_worst_axis_1e-16_ohm_m2": 320}, "structure": {"cell": {"a": 4.191, "b": 4.456, "c": 18.772}, "sites": [["La", "2a", 0, 0, 0], ["La", "2a", 0, 0, 0.367], ["La", "2b", 0, 0.5, 0.6842], ["Cu", "2b", 0, 0.5, 0.2519], ["Ge", "2a", 0, 0, 0.542], ["Ge", "2a", 0, 0, 0.8194], ["Ge", "2b", 0, 0.5, 0.1258]], "relaxed_in": "r²SCAN", "starting_structure": "a calculated one from the Alexandria database"}, "ground_state": {"method": "r²SCAN", "program": "dft", "energy_above_hull_meV_per_atom": 48, "magnetic_order": "antiferromagnetic"}, "notes_on_the_results": {"notes": ["The plasma frequency is 2.83 eV along a, 1.26 along b and 0.48 along c, with a root mean square of 1.81. On their own k-mesh, these sums have 0.49 states per eV and atom at the Fermi level.", "The resistivity times λ is 19.3 × 10⁻¹⁶ Ω m² along a, 68.7 along b and 320 along c, with a harmonic mean of 43.2."]}, "run_times": {"this_property": ["r²SCAN single point with band energies, 8 runs (14 atoms, 256 k-points, spin-polarised): from 51 s (bands at 55 k-points) to 3.2 min (bands at 320 k-points) on 16 vCPUs (AMD EPYC), summing to 17 min.", "BoltzTraP2, band interpolation and Boltzmann transport, 4 runs (14 atoms, 16 bands): from 4 s (55 irreducible k-points) to 8 s (726 irreducible k-points) on 4 vCPUs (AMD EPYC), summing to 22 s.", "Together these used 4.6 vCPU-hours."]}}